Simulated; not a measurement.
{"formula": "Zr3Pt4Sb4", "space_group": "I-42m", "property": "band gap under pressure", "method": {"name": "r²SCAN, from cells of slightly less and more volume with the shape and atoms relaxed, at 0 K", "program": "dft", "known_error": "In our tests of r²SCAN on nine mostly stiff crystals without moments, the gap's dE/d ln V was on average 1.0 eV from the measured one and its dE/dP 7 meV per GPa, though a soft crystal's error per GPa can be many times that."}, "notes": ["The slopes leave out spin–orbit coupling, which can change them.", "The remaining notes are on the crystal's structure and ground state.", "The gap in r²SCAN is typically 20 to 30% too narrow, by our tests.", "With spin–orbit coupling a gap in r²SCAN is usually too narrow, so it needn't be nearer the real one than the gap without."], "caution": "Some of these results are doubtful; see the notes after them.", "values": {"gap_slope_with_pressure_meV_per_GPa": 25.4, "gap_slope_with_log_volume_eV": -3.13, "least_direct_gap_slope_with_log_volume_eV": -0.5, "hydrostatic_bulk_modulus_GPa": 123}, "structure": {"cell": {"a": 6.381, "c": 12.537}, "sites": [["Zr", "2a", 0, 0, 0], ["Zr", "4d", 0, 0.5, 0.25], ["Pt", "8i", 0.2355, 0.2355, 0.1307], ["Sb", "4c", 0, 0.5, 0], ["Sb", "4e", 0, 0, 0.2659]], "relaxed_in": "r²SCAN", "starting_structure": "a calculated one from the Open Quantum Materials Database"}, "ground_state": {"method": "r²SCAN", "program": "dft", "energy_above_hull_meV_per_atom": 0, "band_gap_eV": 1.21, "band_gap_with_spin_orbit_eV": 1.08, "magnetic_order": "none"}, "notes_on_the_results": {"notes": ["With 2% less and more volume (steps of 0.02 in ln V), and the shape and atoms relaxed, the pressure changes by +2.58 and −2.35 GPa, which is a bulk modulus of 123 GPa. Each 1% of volume changes a by 0.33% and c by 0.34%.", "The r²SCAN gap changes by +63 meV when squeezed and by −62 meV when stretched, so dE/d ln V is −3.13 eV and dE/dP is 25.4 meV per GPa.", "The least direct gap changes by +10 meV when squeezed and by −10 meV when stretched, so its dE/d ln V is −0.50 eV and its dE/dP is 4.1 meV per GPa.", "A slope of under 1 eV in the volume is within the method's error, so even its sign is unsure."]}, "run_times": {"this_property": ["r²SCAN relaxation in a fixed cell, 5 runs (11 atoms, 147 k-points): from 13 s (2 steps) to 21 s (3 steps) on 16 vCPUs (AMD EPYC), summing to 78 s.", "r²SCAN single point with band energies, 3 runs (11 atoms, bands at 32 k-points): from 25 s (32 k-points) to 26 s (36 k-points) on 4 vCPUs (AMD EPYC), summing to 77 s.", "Together these used 26 vCPU-minutes."]}}